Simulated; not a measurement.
{"formula": "Co3Ga2Al", "space_group": "P4/mmm", "property": "surface energy and work function", "of": {"face": "(0 0 1)", "terminations": ["half a plane of Ga, with Co at 1.39 Å and Al at 2.79 Å beneath it as cut", "half a plane of Ga, with Co at 1.41 Å and Ga at 2.82 Å beneath it as cut"]}, "method": {"name": "r²SCAN on a slab", "program": "dft", "known_error": "In our r²SCAN tests on four faces of Fe and Ni, work functions were 0.25 to 1.0 eV too low, and Fe's mean surface energy matched measurement; other magnets' are untested."}, "notes": ["The slab was started in the crystal's magnetic order, and no other was tried at the face.", "The surface stress is rough: in our test on one face of a metal, it went from 0.8 to 1.9 N/m with the mesh and the thickness.", "The moments are sizes, for each element's outermost atoms, however deep those lie. Each is within a sphere whose radius is about 0.4 of its atom's shortest bond, so a change in that bond at the face changes the value by that alone.", "The cut leaves half of one plane on each side, and a face that ends in a whole plane can have very different values.", "The cut breaks 48.6 Co–Ga (2.46 to 2.47 Å), 30.4 Ga–Ga (2.82 to 2.87 Å), 12.1 Co–Co (2.80 Å) and 6.1 Ga–Al (2.79 Å) bonds per nm², for the two new faces together.", "The slab's two sides differ, so its energy and stress are their means, and any pair of numbers is in the order of the terminations.", "The slab is bare and stoichiometric. A learned potential (PET-OMat) chose its cut and starting positions, from which r²SCAN relaxed it, with its middle held. A reconstruction may have been missed, and no other thickness was tried.", "The remaining notes are on the crystal's structure and ground state.", "r²SCAN can give a metal moments that are too large, or that the real one lacks, and can choose the wrong order."], "values": {"mean_surface_energy_J_per_m2": 2.39, "work_function_eV": [4.52, 4.41], "mean_tensile_surface_stress_averaged_over_directions_N_per_m": 2.5, "outer_atoms_move_out_from_slab_middle_A": [{"Ga": -0.14}, {"Ga": -0.16}], "moment_within_spheres_of_topmost_atoms_μB": [{"Co": 0.8}, {"Co": 0.85}], "their_moment_within_spheres_in_the_crystal_μB": [{"Co": 0.63}, {"Co": 0.72}]}, "structure": {"cell": {"a": 2.87, "c": 8.397}, "sites": [["Co", "1a", 0, 0, 0], ["Co", "2g", 0, 0, 0.3331], ["Ga", "2h", 0.5, 0.5, 0.168], ["Al", "1d", 0.5, 0.5, 0.5]], "relaxed_in": "r²SCAN", "starting_structure": "a calculated one from the Open Quantum Materials Database", "slab": {"atoms": 24, "thickness_A": 16.8, "surface_cell": {"a": 4.06, "b": 4.06, "gamma": 90.0}}}, "ground_state": {"method": "r²SCAN", "program": "dft", "energy_above_hull_meV_per_atom": 0, "magnetic_order": "antiferromagnetic"}, "run_times": {"this_property": ["The learned potential PET-OMat, first guess at the structure, which DFT may not use (12 atoms): 7 s on 4 vCPUs (AMD EPYC).", "The learned potential PET-OMat, screening and relaxations of candidate slabs, 4 runs: from 14 s (at most 105 atoms) to 4.0 min (at most 96 atoms, 11 faces) on 16 vCPUs (AMD EPYC), summing to 5.7 min.", "r²SCAN relaxation in a fixed cell, 4 runs (spin-polarised, cell with vacuum): from 28 s (24 atoms, 81 k-points, 4 steps) to 2.7 min (72 atoms, 27 k-points, 5 steps) on 16 vCPUs (AMD EPYC), summing to 7.6 min.", "r²SCAN single point, 7 runs (spin-polarised): from 33 s (12 atoms, 1,748 k-points) to 5.0 min (72 atoms, 56 k-points, cell with vacuum) on 16 vCPUs (AMD EPYC), summing to 15 min.", "Together these used 7.6 vCPU-hours.", "These runs were for 4 cuts of its faces together."]}}